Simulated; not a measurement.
{"formula": "Hf2AuZn16", "space_group": "R3m", "property": "electric field gradients and quadrupole couplings", "method": {"name": "r²SCAN", "program": "dft", "known_error": "These runs use's own PAW data, which differ from the ground state's."}, "notes": ["The gradients are for atoms at rest. Vzz is the tensor's principal value of largest size. A coupling is the size of eQVzz/h, for the isotope's tabulated quadrupole moment Q (Stone, IAEA, INDC(NDS)-0833, 2021). A site's number counts its element's sites in the structure's order.", "Spin–orbit coupling is left out, which can move the gradients at and beside Hf and Au. In our tests it moved some heavy elements' by next to nothing, and Bi's in Bi₂Se₃ by over half."], "caution": "Some of these results are doubtful; see the notes after them.", "structure": {"cell": {"a": 8.711, "c": 12.778}, "sites": [["Hf", "3a", 0, 0, 0], ["Hf", "3a", 0, 0, 0.3266], ["Au", "3a", 0, 0, 0.5616], ["Zn", "3a", 0, 0, 0.7697], ["Zn", "9b", 0.1598, 0.8402, 0.1499], ["Zn", "9b", 0.1691, 0.8309, 0.499], ["Zn", "9b", 0.1731, 0.8269, 0.8476], ["Zn", "18c", 0.03, 0.3627, 0.3318]], "relaxed_in": "r²SCAN", "starting_structure": "a calculated one from the Alexandria database"}, "values": {"sites": {"Hf1": {"Vzz_1e21_V_per_m2": 2.42, "asymmetry": 0.0, "isotope": "177Hf", "quadrupole_coupling_size_MHz": 198, "highest_NQR_line_MHz": 42.3}, "Hf2": {"Vzz_1e21_V_per_m2": 1.22, "asymmetry": 0.0, "isotope": "177Hf", "quadrupole_coupling_size_MHz": 99.3, "highest_NQR_line_MHz": 21.3}, "Au": {"Vzz_1e21_V_per_m2": -6.97, "asymmetry": 0.0, "Vzz_axis": "along c (towards a neighbouring Zn)", "isotope": "197Au", "quadrupole_coupling_size_MHz": 92.2, "highest_NQR_line_MHz": 46.1}, "Zn1": {"Vzz_1e21_V_per_m2": -3.87, "asymmetry": 0.0, "isotope": "67Zn", "quadrupole_coupling_size_MHz": 11.4, "highest_NQR_line_MHz": 3.43}, "Zn2": {"Vzz_1e21_V_per_m2": 1.7, "asymmetry": 0.06, "isotope": "67Zn", "quadrupole_coupling_size_MHz": 5.01, "highest_NQR_line_MHz": 1.5}, "Zn3": {"Vzz_1e21_V_per_m2": -0.66, "asymmetry": 0.11, "isotope": "67Zn", "quadrupole_coupling_size_MHz": 1.95, "highest_NQR_line_MHz": 0.583}, "Zn4": {"Vzz_1e21_V_per_m2": 2.01, "asymmetry": 0.68, "isotope": "67Zn", "quadrupole_coupling_size_MHz": 5.93, "highest_NQR_line_MHz": 1.65}, "Zn5": {"Vzz_1e21_V_per_m2": -2.93, "asymmetry": 0.9, "isotope": "67Zn", "quadrupole_coupling_size_MHz": 8.65, "highest_NQR_line_MHz": 2.33}}}, "ground_state": {"method": "r²SCAN", "program": "dft", "energy_above_hull_meV_per_atom": 16, "magnetic_order": "none"}, "notes_on_the_results": {"notes": ["At Au, a coarser mesh of k-points changes the gradient by 6%.", "By Löwdin's projections in the DFT code, Au's d orbitals hold 9.74 electrons, and dxy + dx²−y² − (dxz + dyz)/2 − dz² is +0.02, with z along the axis of Vzz. These counts move charge from anions to cations, so they compare only between sites with like neighbours, and to about 0.03 electron. A positive imbalance makes Vzz more positive, but uneven p orbitals, which aren't counted, often outweigh it.", "The gradient at Au is less sure than the known error says. Those of linear gold(I) were 11 to 38% too small, and those of square-planar gold(III) up to 1.9 mm/s off, most of all where the measured one is near zero.", "At Hf1, Hf2, Zn1, Zn2, Zn3, Zn4 and Zn5, a coarser mesh of k-points may change the gradient by up to a quarter, or by 0.04 × 10²¹ V/m² where it is small.", "Where the asymmetry is near 1, Vzz's sign and axis say little."]}, "run_times": {"this_property": ["r²SCAN single point with electric field gradients (19 atoms, 864 k-points): 4.3 min on 4 vCPUs (Intel Xeon).", "r²SCAN single point with electric field gradients on a coarser k-mesh as a check (19 atoms, 400 k-points): 34 s on 4 vCPUs (AMD EPYC).", "r²SCAN single point (19 atoms, 400 k-points): 1.7 min on 16 vCPUs (Intel Xeon).", "Together these used 47 vCPU-minutes."]}}